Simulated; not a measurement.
{"series": "on several surfaces: first GaMe₃ binds at X–H and loses Me as CH₄; and in this step NH₃ replaces the grafted group's Me with NH₂, releasing CH₄, helped by one NH₃ from the gas, which passes the proton on", "what_changes": "the surface", "about": "These values are gathered from the members' own records, and the series may have further members that aren't given here. A pair of members is compared in the methods that have both. The methods disagree on it if two put it in opposite orders, each by more than any stated margin, and it's otherwise too close to tell if one is within that margin. Signs are counted likewise. A percentage is null where the mean size is within the margin. Agreement between methods doesn't show that they're right.", "quantities": [{"quantity": "the barrier from the lowest earlier minimum on the surface to the saddle, in eV", "methods_and_checks": [{"for": ["GaN(10-10), with one NH₂ on each top Ga and one H on each top N"], "about": "Plane-wave PAW DFT on slabs in VASP 6.6.1, with no zero-point terms. A learned potential proposed the structures, r²SCAN+rVV10 converged them, and any other method is a single point on those. This sort of step missed our check against measurements. Against 4 measured apparent activation energies, of silanes with silica's OH and of water with Al–CH₃, with zero-point terms added, r²SCAN+rVV10 was off by 0.27 eV on average (31% of their mean size), and too low in 2. On the same structures the error was 0.26 eV (30%) in HSE06-D3(BJ), 0.28 eV (33%) in rev-vdW-DF2, 0.48 eV (56%) in RPBE. Of 5 differences over 0.3 eV between those cases, r²SCAN+rVV10 had the right sign in 3, and was off by 0.45 eV (55%) on average. One reference was measured in supercritical CO₂, and one is our slope through two measured rates. No barrier of a metal precursor, or on a nitride, was checked. As a rough test of energies, one molecule's ligand exchanges in r²SCAN+rVV10 released this share of a whole cycle's measured heat, which includes the film's condensation: 72% for Al₂O₃. These checks, and any counts of repeated searches, are from calculations in our DFT code, another code. On our DFT code's structures for 81 cases, VASP's barriers and energies differed from that code's by a mean 0.016 eV in r²SCAN+rVV10 (1.4% of their mean size), by 0.009 eV or less in HSE06-D3(BJ) and RPBE (under 1%), and by 0.031 eV in rev-vdW-DF2 (3%). In the 38 quickest of 64 cases that were repeated whole, r²SCAN+rVV10's values differed by a median 0.013 eV (1%). But three of those searches ended with another path or site, and had values up to fourfold, or 1.5 eV, apart. RPBE has no dispersion term, so can put a state that dispersion binds, as it does a large adsorbed molecule, far too high. The methods' agreement is therefore also counted without it."}, {"for": ["β-Si₃N₄(0001) with 6.0 NH₂ and 6.0 NH per nm²"], "about": "Plane-wave PAW DFT on slabs in VASP 6.6.1, with no zero-point terms. A learned potential proposed the structures, r²SCAN+rVV10 converged them, and any other method is a single point on those. This sort of step missed our check against measurements. Against 4 measured apparent activation energies, of silanes with silica's OH and of water with Al–CH₃, with zero-point terms added, r²SCAN+rVV10 was off by 0.27 eV on average (31% of their mean size), and too low in 2. On the same structures the error was 0.26 eV (30%) in HSE06-D3(BJ), 0.28 eV (33%) in rev-vdW-DF2, 0.48 eV (56%) in RPBE. Of 5 differences over 0.3 eV between those cases, r²SCAN+rVV10 had the right sign in 3, and was off by 0.45 eV (55%) on average. One reference was measured in supercritical CO₂, and one is our slope through two measured rates. No barrier of a metal precursor, or on a nitride, was checked. As a rough test of energies, one molecule's ligand exchanges in r²SCAN+rVV10 released this share of a whole cycle's measured heat, which includes the film's condensation: 72% for Al₂O₃. These checks, and any counts of repeated searches, are from calculations in our DFT code, another code. On our DFT code's structures for 81 cases, VASP's barriers and energies differed from that code's by a mean 0.016 eV in r²SCAN+rVV10 (1.4% of their mean size), by 0.009 eV or less in HSE06-D3(BJ) and RPBE (under 1%), and by 0.031 eV in rev-vdW-DF2 (3%). In the 38 quickest of 64 cases that were repeated whole, r²SCAN+rVV10's values differed by a median 0.013 eV (1%). But three of those searches ended with another path or site, and had values up to fourfold, or 1.5 eV, apart. RPBE has no dispersion term, so can put a state that dispersion binds, as it does a large adsorbed molecule, far too high. The methods' agreement is therefore also counted without it. A value “on a cluster” is a hybrid's on the slab, corrected to the named method on a cluster that is cut from it, and so isn't independent of that hybrid's."}], "members": [{"member": "GaN(10-10), with one NH₂ on each top Ga and one H on each top N", "note": "Its own record lists a doubt.", "r²SCAN+rVV10": 2.36, "HSE06-D3(BJ)": 2.52, "rev-vdW-DF2": 2.24, "RPBE": 1.78}, {"member": "β-Si₃N₄(0001) with 6.0 NH₂ and 6.0 NH per nm²", "note": "Its own record lists a doubt.", "r²SCAN+rVV10": 1.72, "HSE06-D3(BJ)": 1.78, "rev-vdW-DF2": 1.55, "RPBE": 1.4, "ωB97M-V on a cluster": 1.94}], "agreement": {"margin": 0.03, "all methods but RPBE and ωB97M-V on a cluster": {"on_each_member's_sign": {"agree": 2, "disagree": 0}, "on_each_pair's_order": {"agree": 1, "disagree": 0}}, "all methods": {"on_each_member's_sign": {"agree": 2, "disagree": 0}, "on_each_pair's_order": {"agree": 1, "disagree": 0}}, "HSE06-D3(BJ) against r²SCAN+rVV10": {"on_each_member's_sign": {"agree": 2, "disagree": 0}, "on_each_pair's_order": {"agree": 1, "disagree": 0}, "mean_difference": 0.11, "mean_absolute_difference_as_percent_of_the_mean_size": 5.4, "mean_absolute_difference_in_changes_between_members_as_percent_of_their_mean_size": 15.6}, "rev-vdW-DF2 against r²SCAN+rVV10": {"on_each_member's_sign": {"agree": 2, "disagree": 0}, "on_each_pair's_order": {"agree": 1, "disagree": 0}, "mean_difference": -0.145, "mean_absolute_difference_as_percent_of_the_mean_size": 7.1, "mean_absolute_difference_in_changes_between_members_as_percent_of_their_mean_size": 7.8}, "RPBE against r²SCAN+rVV10": {"on_each_member's_sign": {"agree": 2, "disagree": 0}, "on_each_pair's_order": {"agree": 1, "disagree": 0}, "mean_difference": -0.45, "mean_absolute_difference_as_percent_of_the_mean_size": 22.1, "mean_absolute_difference_in_changes_between_members_as_percent_of_their_mean_size": 40.6}}}, {"quantity": "the largest rise on the whole way from the reactants to the products, any desorption included, in eV", "methods_and_checks": [{"for": ["GaN(10-10), with one NH₂ on each top Ga and one H on each top N"], "about": "Plane-wave PAW DFT on slabs in VASP 6.6.1, with no zero-point terms. A learned potential proposed the structures, r²SCAN+rVV10 converged them, and any other method is a single point on those. This sort of step missed our check against measurements. Against 4 measured apparent activation energies, of silanes with silica's OH and of water with Al–CH₃, with zero-point terms added, r²SCAN+rVV10 was off by 0.27 eV on average (31% of their mean size), and too low in 2. On the same structures the error was 0.26 eV (30%) in HSE06-D3(BJ), 0.28 eV (33%) in rev-vdW-DF2, 0.48 eV (56%) in RPBE. Of 5 differences over 0.3 eV between those cases, r²SCAN+rVV10 had the right sign in 3, and was off by 0.45 eV (55%) on average. One reference was measured in supercritical CO₂, and one is our slope through two measured rates. No barrier of a metal precursor, or on a nitride, was checked. As a rough test of energies, one molecule's ligand exchanges in r²SCAN+rVV10 released this share of a whole cycle's measured heat, which includes the film's condensation: 72% for Al₂O₃. These checks, and any counts of repeated searches, are from calculations in our DFT code, another code. On our DFT code's structures for 81 cases, VASP's barriers and energies differed from that code's by a mean 0.016 eV in r²SCAN+rVV10 (1.4% of their mean size), by 0.009 eV or less in HSE06-D3(BJ) and RPBE (under 1%), and by 0.031 eV in rev-vdW-DF2 (3%). In the 38 quickest of 64 cases that were repeated whole, r²SCAN+rVV10's values differed by a median 0.013 eV (1%). But three of those searches ended with another path or site, and had values up to fourfold, or 1.5 eV, apart. RPBE has no dispersion term, so can put a state that dispersion binds, as it does a large adsorbed molecule, far too high. The methods' agreement is therefore also counted without it."}, {"for": ["β-Si₃N₄(0001) with 6.0 NH₂ and 6.0 NH per nm²"], "about": "Plane-wave PAW DFT on slabs in VASP 6.6.1, with no zero-point terms. A learned potential proposed the structures, r²SCAN+rVV10 converged them, and any other method is a single point on those. This sort of step missed our check against measurements. Against 4 measured apparent activation energies, of silanes with silica's OH and of water with Al–CH₃, with zero-point terms added, r²SCAN+rVV10 was off by 0.27 eV on average (31% of their mean size), and too low in 2. On the same structures the error was 0.26 eV (30%) in HSE06-D3(BJ), 0.28 eV (33%) in rev-vdW-DF2, 0.48 eV (56%) in RPBE. Of 5 differences over 0.3 eV between those cases, r²SCAN+rVV10 had the right sign in 3, and was off by 0.45 eV (55%) on average. One reference was measured in supercritical CO₂, and one is our slope through two measured rates. No barrier of a metal precursor, or on a nitride, was checked. As a rough test of energies, one molecule's ligand exchanges in r²SCAN+rVV10 released this share of a whole cycle's measured heat, which includes the film's condensation: 72% for Al₂O₃. These checks, and any counts of repeated searches, are from calculations in our DFT code, another code. On our DFT code's structures for 81 cases, VASP's barriers and energies differed from that code's by a mean 0.016 eV in r²SCAN+rVV10 (1.4% of their mean size), by 0.009 eV or less in HSE06-D3(BJ) and RPBE (under 1%), and by 0.031 eV in rev-vdW-DF2 (3%). In the 38 quickest of 64 cases that were repeated whole, r²SCAN+rVV10's values differed by a median 0.013 eV (1%). But three of those searches ended with another path or site, and had values up to fourfold, or 1.5 eV, apart. RPBE has no dispersion term, so can put a state that dispersion binds, as it does a large adsorbed molecule, far too high. The methods' agreement is therefore also counted without it. A value “on a cluster” is a hybrid's on the slab, corrected to the named method on a cluster that is cut from it, and so isn't independent of that hybrid's."}], "members": [{"member": "GaN(10-10), with one NH₂ on each top Ga and one H on each top N", "note": "Its own record lists a doubt.", "r²SCAN+rVV10": 2.36, "HSE06-D3(BJ)": 2.52, "rev-vdW-DF2": 2.24, "RPBE": 1.78}, {"member": "β-Si₃N₄(0001) with 6.0 NH₂ and 6.0 NH per nm²", "note": "Its own record lists a doubt.", "r²SCAN+rVV10": 1.72, "HSE06-D3(BJ)": 1.78, "rev-vdW-DF2": 1.55, "RPBE": 1.4, "ωB97M-V on a cluster": 1.94}], "agreement": {"margin": 0.03, "all methods but RPBE and ωB97M-V on a cluster": {"on_each_member's_sign": {"agree": 2, "disagree": 0}, "on_each_pair's_order": {"agree": 1, "disagree": 0}}, "all methods": {"on_each_member's_sign": {"agree": 2, "disagree": 0}, "on_each_pair's_order": {"agree": 1, "disagree": 0}}, "HSE06-D3(BJ) against r²SCAN+rVV10": {"on_each_member's_sign": {"agree": 2, "disagree": 0}, "on_each_pair's_order": {"agree": 1, "disagree": 0}, "mean_difference": 0.11, "mean_absolute_difference_as_percent_of_the_mean_size": 5.4, "mean_absolute_difference_in_changes_between_members_as_percent_of_their_mean_size": 15.6}, "rev-vdW-DF2 against r²SCAN+rVV10": {"on_each_member's_sign": {"agree": 2, "disagree": 0}, "on_each_pair's_order": {"agree": 1, "disagree": 0}, "mean_difference": -0.145, "mean_absolute_difference_as_percent_of_the_mean_size": 7.1, "mean_absolute_difference_in_changes_between_members_as_percent_of_their_mean_size": 7.8}, "RPBE against r²SCAN+rVV10": {"on_each_member's_sign": {"agree": 2, "disagree": 0}, "on_each_pair's_order": {"agree": 1, "disagree": 0}, "mean_difference": -0.45, "mean_absolute_difference_as_percent_of_the_mean_size": 22.1, "mean_absolute_difference_in_changes_between_members_as_percent_of_their_mean_size": 40.6}}}, {"quantity": "the saddle's energy from the gas, in eV", "methods_and_checks": [{"for": ["GaN(10-10), with one NH₂ on each top Ga and one H on each top N"], "about": "Plane-wave PAW DFT on slabs in VASP 6.6.1, with no zero-point terms. A learned potential proposed the structures, r²SCAN+rVV10 converged them, and any other method is a single point on those. This sort of step missed our check against measurements. Against 4 measured apparent activation energies, of silanes with silica's OH and of water with Al–CH₃, with zero-point terms added, r²SCAN+rVV10 was off by 0.27 eV on average (31% of their mean size), and too low in 2. On the same structures the error was 0.26 eV (30%) in HSE06-D3(BJ), 0.28 eV (33%) in rev-vdW-DF2, 0.48 eV (56%) in RPBE. Of 5 differences over 0.3 eV between those cases, r²SCAN+rVV10 had the right sign in 3, and was off by 0.45 eV (55%) on average. One reference was measured in supercritical CO₂, and one is our slope through two measured rates. No barrier of a metal precursor, or on a nitride, was checked. As a rough test of energies, one molecule's ligand exchanges in r²SCAN+rVV10 released this share of a whole cycle's measured heat, which includes the film's condensation: 72% for Al₂O₃. These checks, and any counts of repeated searches, are from calculations in our DFT code, another code. On our DFT code's structures for 81 cases, VASP's barriers and energies differed from that code's by a mean 0.016 eV in r²SCAN+rVV10 (1.4% of their mean size), by 0.009 eV or less in HSE06-D3(BJ) and RPBE (under 1%), and by 0.031 eV in rev-vdW-DF2 (3%). In the 38 quickest of 64 cases that were repeated whole, r²SCAN+rVV10's values differed by a median 0.013 eV (1%). But three of those searches ended with another path or site, and had values up to fourfold, or 1.5 eV, apart. RPBE has no dispersion term, so can put a state that dispersion binds, as it does a large adsorbed molecule, far too high. The methods' agreement is therefore also counted without it."}, {"for": ["β-Si₃N₄(0001) with 6.0 NH₂ and 6.0 NH per nm²"], "about": "Plane-wave PAW DFT on slabs in VASP 6.6.1, with no zero-point terms. A learned potential proposed the structures, r²SCAN+rVV10 converged them, and any other method is a single point on those. This sort of step missed our check against measurements. Against 4 measured apparent activation energies, of silanes with silica's OH and of water with Al–CH₃, with zero-point terms added, r²SCAN+rVV10 was off by 0.27 eV on average (31% of their mean size), and too low in 2. On the same structures the error was 0.26 eV (30%) in HSE06-D3(BJ), 0.28 eV (33%) in rev-vdW-DF2, 0.48 eV (56%) in RPBE. Of 5 differences over 0.3 eV between those cases, r²SCAN+rVV10 had the right sign in 3, and was off by 0.45 eV (55%) on average. One reference was measured in supercritical CO₂, and one is our slope through two measured rates. No barrier of a metal precursor, or on a nitride, was checked. As a rough test of energies, one molecule's ligand exchanges in r²SCAN+rVV10 released this share of a whole cycle's measured heat, which includes the film's condensation: 72% for Al₂O₃. These checks, and any counts of repeated searches, are from calculations in our DFT code, another code. On our DFT code's structures for 81 cases, VASP's barriers and energies differed from that code's by a mean 0.016 eV in r²SCAN+rVV10 (1.4% of their mean size), by 0.009 eV or less in HSE06-D3(BJ) and RPBE (under 1%), and by 0.031 eV in rev-vdW-DF2 (3%). In the 38 quickest of 64 cases that were repeated whole, r²SCAN+rVV10's values differed by a median 0.013 eV (1%). But three of those searches ended with another path or site, and had values up to fourfold, or 1.5 eV, apart. RPBE has no dispersion term, so can put a state that dispersion binds, as it does a large adsorbed molecule, far too high. The methods' agreement is therefore also counted without it. A value “on a cluster” is a hybrid's on the slab, corrected to the named method on a cluster that is cut from it, and so isn't independent of that hybrid's."}], "members": [{"member": "GaN(10-10), with one NH₂ on each top Ga and one H on each top N", "note": "Its own record lists a doubt.", "r²SCAN+rVV10": 1.39, "HSE06-D3(BJ)": 1.57, "rev-vdW-DF2": 1.38, "RPBE": 1.68}, {"member": "β-Si₃N₄(0001) with 6.0 NH₂ and 6.0 NH per nm²", "note": "Its own record lists a doubt.", "r²SCAN+rVV10": 0.85, "HSE06-D3(BJ)": 0.94, "rev-vdW-DF2": 0.75, "RPBE": 1.2, "ωB97M-V on a cluster": 1.16}], "agreement": {"margin": 0.03, "all methods but RPBE and ωB97M-V on a cluster": {"on_each_member's_sign": {"agree": 2, "disagree": 0}, "on_each_pair's_order": {"agree": 1, "disagree": 0}}, "all methods": {"on_each_member's_sign": {"agree": 2, "disagree": 0}, "on_each_pair's_order": {"agree": 1, "disagree": 0}}, "HSE06-D3(BJ) against r²SCAN+rVV10": {"on_each_member's_sign": {"agree": 2, "disagree": 0}, "on_each_pair's_order": {"agree": 1, "disagree": 0}, "mean_difference": 0.135, "mean_absolute_difference_as_percent_of_the_mean_size": 12.1, "mean_absolute_difference_in_changes_between_members_as_percent_of_their_mean_size": 16.7}, "rev-vdW-DF2 against r²SCAN+rVV10": {"on_each_member's_sign": {"agree": 2, "disagree": 0}, "on_each_pair's_order": {"agree": 1, "disagree": 0}, "mean_difference": -0.055, "mean_absolute_difference_as_percent_of_the_mean_size": 4.9, "mean_absolute_difference_in_changes_between_members_as_percent_of_their_mean_size": 16.7}, "RPBE against r²SCAN+rVV10": {"on_each_member's_sign": {"agree": 2, "disagree": 0}, "on_each_pair's_order": {"agree": 1, "disagree": 0}, "mean_difference": 0.32, "mean_absolute_difference_as_percent_of_the_mean_size": 28.6, "mean_absolute_difference_in_changes_between_members_as_percent_of_their_mean_size": 11.1}}}, {"quantity": "the adsorption energy, in eV", "methods_and_checks": [{"for": ["GaN(10-10), with one NH₂ on each top Ga and one H on each top N"], "about": "Plane-wave PAW DFT on slabs in VASP 6.6.1, with no zero-point terms. A learned potential proposed the structures, r²SCAN+rVV10 converged them, and any other method is a single point on those. This sort of step missed our check against measurements. Against 4 measured apparent activation energies, of silanes with silica's OH and of water with Al–CH₃, with zero-point terms added, r²SCAN+rVV10 was off by 0.27 eV on average (31% of their mean size), and too low in 2. On the same structures the error was 0.26 eV (30%) in HSE06-D3(BJ), 0.28 eV (33%) in rev-vdW-DF2, 0.48 eV (56%) in RPBE. Of 5 differences over 0.3 eV between those cases, r²SCAN+rVV10 had the right sign in 3, and was off by 0.45 eV (55%) on average. One reference was measured in supercritical CO₂, and one is our slope through two measured rates. No barrier of a metal precursor, or on a nitride, was checked. As a rough test of energies, one molecule's ligand exchanges in r²SCAN+rVV10 released this share of a whole cycle's measured heat, which includes the film's condensation: 72% for Al₂O₃. These checks, and any counts of repeated searches, are from calculations in our DFT code, another code. On our DFT code's structures for 81 cases, VASP's barriers and energies differed from that code's by a mean 0.016 eV in r²SCAN+rVV10 (1.4% of their mean size), by 0.009 eV or less in HSE06-D3(BJ) and RPBE (under 1%), and by 0.031 eV in rev-vdW-DF2 (3%). In the 38 quickest of 64 cases that were repeated whole, r²SCAN+rVV10's values differed by a median 0.013 eV (1%). But three of those searches ended with another path or site, and had values up to fourfold, or 1.5 eV, apart. RPBE has no dispersion term, so can put a state that dispersion binds, as it does a large adsorbed molecule, far too high. The methods' agreement is therefore also counted without it."}, {"for": ["β-Si₃N₄(0001) with 6.0 NH₂ and 6.0 NH per nm²"], "about": "Plane-wave PAW DFT on slabs in VASP 6.6.1, with no zero-point terms. A learned potential proposed the structures, r²SCAN+rVV10 converged them, and any other method is a single point on those. This sort of step missed our check against measurements. Against 4 measured apparent activation energies, of silanes with silica's OH and of water with Al–CH₃, with zero-point terms added, r²SCAN+rVV10 was off by 0.27 eV on average (31% of their mean size), and too low in 2. On the same structures the error was 0.26 eV (30%) in HSE06-D3(BJ), 0.28 eV (33%) in rev-vdW-DF2, 0.48 eV (56%) in RPBE. Of 5 differences over 0.3 eV between those cases, r²SCAN+rVV10 had the right sign in 3, and was off by 0.45 eV (55%) on average. One reference was measured in supercritical CO₂, and one is our slope through two measured rates. No barrier of a metal precursor, or on a nitride, was checked. As a rough test of energies, one molecule's ligand exchanges in r²SCAN+rVV10 released this share of a whole cycle's measured heat, which includes the film's condensation: 72% for Al₂O₃. These checks, and any counts of repeated searches, are from calculations in our DFT code, another code. On our DFT code's structures for 81 cases, VASP's barriers and energies differed from that code's by a mean 0.016 eV in r²SCAN+rVV10 (1.4% of their mean size), by 0.009 eV or less in HSE06-D3(BJ) and RPBE (under 1%), and by 0.031 eV in rev-vdW-DF2 (3%). In the 38 quickest of 64 cases that were repeated whole, r²SCAN+rVV10's values differed by a median 0.013 eV (1%). But three of those searches ended with another path or site, and had values up to fourfold, or 1.5 eV, apart. RPBE has no dispersion term, so can put a state that dispersion binds, as it does a large adsorbed molecule, far too high. The methods' agreement is therefore also counted without it. A value “on a cluster” is a hybrid's on the slab, corrected to the named method on a cluster that is cut from it, and so isn't independent of that hybrid's."}], "members": [{"member": "GaN(10-10), with one NH₂ on each top Ga and one H on each top N", "note": "Its own record lists a doubt.", "r²SCAN+rVV10": -0.97, "HSE06-D3(BJ)": -0.95, "rev-vdW-DF2": -0.86, "RPBE": -0.1}, {"member": "β-Si₃N₄(0001) with 6.0 NH₂ and 6.0 NH per nm²", "note": "Its own record lists a doubt.", "r²SCAN+rVV10": -0.86, "HSE06-D3(BJ)": -0.85, "rev-vdW-DF2": -0.8, "RPBE": -0.2, "ωB97M-V on a cluster": -0.78}], "agreement": {"margin": 0.03, "all methods but RPBE and ωB97M-V on a cluster": {"on_each_member's_sign": {"agree": 2, "disagree": 0}, "on_each_pair's_order": {"agree": 1, "disagree": 0}}, "all methods": {"on_each_member's_sign": {"agree": 2, "disagree": 0}, "on_each_pair's_order": {"agree": 0, "disagree": 1}}, "HSE06-D3(BJ) against r²SCAN+rVV10": {"on_each_member's_sign": {"agree": 2, "disagree": 0}, "on_each_pair's_order": {"agree": 1, "disagree": 0}, "mean_difference": 0.015, "mean_absolute_difference_as_percent_of_the_mean_size": 1.6, "mean_absolute_difference_in_changes_between_members_as_percent_of_their_mean_size": 9.1}, "rev-vdW-DF2 against r²SCAN+rVV10": {"on_each_member's_sign": {"agree": 2, "disagree": 0}, "on_each_pair's_order": {"agree": 1, "disagree": 0}, "mean_difference": 0.085, "mean_absolute_difference_as_percent_of_the_mean_size": 9.3, "mean_absolute_difference_in_changes_between_members_as_percent_of_their_mean_size": 45.5}, "RPBE against r²SCAN+rVV10": {"on_each_member's_sign": {"agree": 2, "disagree": 0}, "on_each_pair's_order": {"agree": 0, "disagree": 1}, "mean_difference": 0.765, "mean_absolute_difference_as_percent_of_the_mean_size": 83.6, "mean_absolute_difference_in_changes_between_members_as_percent_of_their_mean_size": 190.9}}}, {"quantity": "the reaction energy, in eV", "methods_and_checks": [{"for": ["GaN(10-10), with one NH₂ on each top Ga and one H on each top N"], "about": "Plane-wave PAW DFT on slabs in VASP 6.6.1, with no zero-point terms. A learned potential proposed the structures, r²SCAN+rVV10 converged them, and any other method is a single point on those. This sort of step missed our check against measurements. Against 4 measured apparent activation energies, of silanes with silica's OH and of water with Al–CH₃, with zero-point terms added, r²SCAN+rVV10 was off by 0.27 eV on average (31% of their mean size), and too low in 2. On the same structures the error was 0.26 eV (30%) in HSE06-D3(BJ), 0.28 eV (33%) in rev-vdW-DF2, 0.48 eV (56%) in RPBE. Of 5 differences over 0.3 eV between those cases, r²SCAN+rVV10 had the right sign in 3, and was off by 0.45 eV (55%) on average. One reference was measured in supercritical CO₂, and one is our slope through two measured rates. No barrier of a metal precursor, or on a nitride, was checked. As a rough test of energies, one molecule's ligand exchanges in r²SCAN+rVV10 released this share of a whole cycle's measured heat, which includes the film's condensation: 72% for Al₂O₃. These checks, and any counts of repeated searches, are from calculations in our DFT code, another code. On our DFT code's structures for 81 cases, VASP's barriers and energies differed from that code's by a mean 0.016 eV in r²SCAN+rVV10 (1.4% of their mean size), by 0.009 eV or less in HSE06-D3(BJ) and RPBE (under 1%), and by 0.031 eV in rev-vdW-DF2 (3%). In the 38 quickest of 64 cases that were repeated whole, r²SCAN+rVV10's values differed by a median 0.013 eV (1%). But three of those searches ended with another path or site, and had values up to fourfold, or 1.5 eV, apart. RPBE has no dispersion term, so can put a state that dispersion binds, as it does a large adsorbed molecule, far too high. The methods' agreement is therefore also counted without it."}, {"for": ["β-Si₃N₄(0001) with 6.0 NH₂ and 6.0 NH per nm²"], "about": "Plane-wave PAW DFT on slabs in VASP 6.6.1, with no zero-point terms. A learned potential proposed the structures, r²SCAN+rVV10 converged them, and any other method is a single point on those. This sort of step missed our check against measurements. Against 4 measured apparent activation energies, of silanes with silica's OH and of water with Al–CH₃, with zero-point terms added, r²SCAN+rVV10 was off by 0.27 eV on average (31% of their mean size), and too low in 2. On the same structures the error was 0.26 eV (30%) in HSE06-D3(BJ), 0.28 eV (33%) in rev-vdW-DF2, 0.48 eV (56%) in RPBE. Of 5 differences over 0.3 eV between those cases, r²SCAN+rVV10 had the right sign in 3, and was off by 0.45 eV (55%) on average. One reference was measured in supercritical CO₂, and one is our slope through two measured rates. No barrier of a metal precursor, or on a nitride, was checked. As a rough test of energies, one molecule's ligand exchanges in r²SCAN+rVV10 released this share of a whole cycle's measured heat, which includes the film's condensation: 72% for Al₂O₃. These checks, and any counts of repeated searches, are from calculations in our DFT code, another code. On our DFT code's structures for 81 cases, VASP's barriers and energies differed from that code's by a mean 0.016 eV in r²SCAN+rVV10 (1.4% of their mean size), by 0.009 eV or less in HSE06-D3(BJ) and RPBE (under 1%), and by 0.031 eV in rev-vdW-DF2 (3%). In the 38 quickest of 64 cases that were repeated whole, r²SCAN+rVV10's values differed by a median 0.013 eV (1%). But three of those searches ended with another path or site, and had values up to fourfold, or 1.5 eV, apart. RPBE has no dispersion term, so can put a state that dispersion binds, as it does a large adsorbed molecule, far too high. The methods' agreement is therefore also counted without it. A value “on a cluster” is a hybrid's on the slab, corrected to the named method on a cluster that is cut from it, and so isn't independent of that hybrid's."}], "members": [{"member": "GaN(10-10), with one NH₂ on each top Ga and one H on each top N", "note": "Its own record lists a doubt.", "r²SCAN+rVV10": -0.78, "HSE06-D3(BJ)": -0.74, "rev-vdW-DF2": -0.74, "RPBE": -0.7}, {"member": "β-Si₃N₄(0001) with 6.0 NH₂ and 6.0 NH per nm²", "note": "Its own record lists a doubt. In RPBE another of its products lies lower.", "r²SCAN+rVV10": -0.89, "HSE06-D3(BJ)": -0.85, "rev-vdW-DF2": -0.85, "RPBE": -0.82}], "agreement": {"margin": 0.03, "all methods but RPBE": {"on_each_member's_sign": {"agree": 2, "disagree": 0}, "on_each_pair's_order": {"agree": 1, "disagree": 0}}, "all methods": {"on_each_member's_sign": {"agree": 2, "disagree": 0}, "on_each_pair's_order": {"agree": 1, "disagree": 0}}, "HSE06-D3(BJ) against r²SCAN+rVV10": {"on_each_member's_sign": {"agree": 2, "disagree": 0}, "on_each_pair's_order": {"agree": 1, "disagree": 0}, "mean_difference": 0.04, "mean_absolute_difference_as_percent_of_the_mean_size": 4.8, "mean_absolute_difference_in_changes_between_members_as_percent_of_their_mean_size": 0.0}, "rev-vdW-DF2 against r²SCAN+rVV10": {"on_each_member's_sign": {"agree": 2, "disagree": 0}, "on_each_pair's_order": {"agree": 1, "disagree": 0}, "mean_difference": 0.04, "mean_absolute_difference_as_percent_of_the_mean_size": 4.8, "mean_absolute_difference_in_changes_between_members_as_percent_of_their_mean_size": 0.0}, "RPBE against r²SCAN+rVV10": {"on_each_member's_sign": {"agree": 2, "disagree": 0}, "on_each_pair's_order": {"agree": 1, "disagree": 0}, "mean_difference": 0.075, "mean_absolute_difference_as_percent_of_the_mean_size": 9.0, "mean_absolute_difference_in_changes_between_members_as_percent_of_their_mean_size": 9.1}}}]}